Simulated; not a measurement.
{"material": "YRh5", "space_group": "P6/mmm (191)", "method": "Plane-wave PAW DFT in our DFT code, on a perfect, fully ordered crystal, which may really be disordered, or stable only at another pressure or temperature. The main method, r²SCAN, relaxed it at 0 K within its space group, and searched its primitive cell for a lower electronic or magnetic state. Its Fermi surface is in r²SCAN, PBEsol, LAK (the meta-GGA of Lebeda, Aschebrock and Kümmel), HSE06 and r²SCAN with spin–orbit coupling, all from that structure and any moments, with no further search. Spin–orbit coupling is left out unless it's named. The interpolated bands were cut into sheets at a row of energies, for a thermal mean at 295 K, and Chambers's formula was summed over the electrons' semiclassical orbits on them, without magnetic breakdown. Except in any section on phonons, the scattering isn't calculated. Every state is assumed to have either the same mean free path λ or the same relaxation time, whose size then cancels from the weak-field Hall coefficient. In r²SCAN, PBEsol, LAK, HSE06 and r²SCAN with spin–orbit coupling the sheets are the program's coarser ones, since the run with the usual ones failed. The Hall tensors for assumed scattering in r²SCAN, PBEsol, LAK, HSE06 and r²SCAN with spin–orbit coupling, at 295 K, and any bands' parts of them, come instead from further runs, in which our own code summed the weak-field limit of Chambers's formula over the sheets' triangles, with no orbits. Those sheets were cut at the usual accuracy.", "definitions": "The Hall tensor R is that of E = (R B) × J, and is negative for electrons. Its mean is a third of its trace. The Hall density is 1/|eR|, from that mean, and counts the carriers only for a single round pocket. ρλ is the resistivity times an equal path, and its mean is that of the mean conductivity. The Hall mobility is the size of the mean R over the mean resistivity, so in an anisotropic metal it mixes directions. It's left out where the anisotropy is extreme, or puts it above the mobility for every choice of axes. The ballistic conductance is per area of the named plane. x lies along a, y in the plane of a and b, and z at right angles to both.", "tests": "Our tests, as shares of a Hall tensor's largest component (or of 0.5e-10 m³/C, if that is more), for assumed scattering: in the main method, finer meshes and sheets moved about 4,000 metals' tensors at 0 K by a median 0.3%, about one in 100 by over 10%, and the worst by 56%. Our own sum over the triangles stands in for the orbits where the usual sheets failed, where ρλ differs over tenfold between directions, or where the tensors at 0 and 295 K lie very far apart. In PBEsol, VASP with BoltzTraP2 repeated 131 cells of up to 8 atoms within a median 2.5% for equal paths and 5% for equal times, though a tenth were over about 20% off, and the worst 73%. The finer settings moved the mean transverse magnetoresistance at 100 T nm by a median 0.3% of itself and up to 20%, where it's over 0.001%. HSE06's k-mesh is twice as coarse as the others', and neither it nor the phonons' meshes were tested.", "lab_check": "Our Hall coefficients missed their lab check, which was fixed beforehand for equal paths. In 15 nonmagnetic compounds at room temperature, two of them silicides and none an aluminide, the main method's differed from the measured ones by a median 59%, with one sign wrong, and 5 of 14 elements' signs were wrong too. For equal times the compounds' differed by 57%, with no sign wrong. With the phonons' own scattering they differed by 39%, with no sign wrong, in the 14 that gave a value. Most of the measurements are of films or were read off figures, and three doubtful ones were left out. Other studies of three of our worst misses, which we looked for only afterwards, differ from those used by up to tenfold and lie nearer to ours, so these figures may overstate our errors up to twofold.", "series": ["The Rh–Y system: Hall coefficients", "Crystals in P6/mmm with 1 Y and 2+3 X in the primitive cell: Hall coefficients"], "doubts": ["Some of these results are doubtful; see the notes after them."], "with_the_phonons'_scattering": "Its phonons weren't calculated, so its stability is unchecked too.", "Hall_coefficient_at_295_K_for_assumed_scattering_1e-10_m3_C": {"r²SCAN": {"equal_mean_free_paths": {"field along a": 0.714, "field along c": 0.676, "mean": 0.701}, "equal_relaxation_times": {"field along a": 0.761, "field along c": 0.706, "mean": 0.743}}, "PBEsol": {"equal_mean_free_paths": {"field along a": 0.778, "field along c": 0.368, "mean": 0.642}, "equal_relaxation_times": {"field along a": 1.06, "field along c": 0.893, "mean": 1.01}}, "LAK": {"equal_mean_free_paths": {"field along a": 0.496, "field along c": 1.16, "mean": 0.717}, "equal_relaxation_times": {"field along a": 0.37, "field along c": 0.657, "mean": 0.466}}, "HSE06": {"equal_mean_free_paths": {"field along a": 0.262, "field along c": 1.13, "mean": 0.552}, "equal_relaxation_times": {"field along a": -0.419, "field along c": 0.432, "mean": -0.136}}, "r²SCAN with spin–orbit coupling": {"equal_mean_free_paths": {"field along a": 0.668, "field along c": 0.952, "mean": 0.763}, "equal_relaxation_times": {"field along a": 0.953, "field along c": 0.966, "mean": 0.957}}}, "its_mean_for_equal_paths": {"sign": "All 5 methods with a value have it positive, though they share that assumption.", "range_across_methods_1e-10_m3_C": 0.211, "as_percent_of_their_mean_size": 31.0, "equal_times_give_the_opposite_sign_in": ["HSE06"]}, "from_that_mean": {"r²SCAN": {"sign": "as of holes", "Hall_density_1e22_per_cm3": 8.9, "Hall_density_per_atom": 1.48, "Hall_mobility_for_each_nm_of_path_cm2_V_s": 0.971}, "PBEsol": {"sign": "as of holes", "Hall_density_1e22_per_cm3": 9.73, "Hall_density_per_atom": 1.62, "Hall_mobility_for_each_nm_of_path_cm2_V_s": 0.891}, "LAK": {"sign": "as of holes", "Hall_density_1e22_per_cm3": 8.71, "Hall_density_per_atom": 1.45, "Hall_mobility_for_each_nm_of_path_cm2_V_s": 0.986}, "r²SCAN with spin–orbit coupling": {"sign": "as of holes", "Hall_density_1e22_per_cm3": 8.18, "Hall_density_per_atom": 1.36, "Hall_mobility_for_each_nm_of_path_cm2_V_s": 0.96}}, "by_band_in_r²SCAN_for_equal_paths": {"about": "The bands near the Fermi level, upwards in energy, but for those with next to no part. Two that a screw axis sticks together on a face of the zone count as one.", "bands": [{"percent_of_the_conductivity": 1.7, "part_of_the_mean_Hall_coefficient_1e-10_m3_C": 0.148}, {"percent_of_the_conductivity": 11.9, "part_of_the_mean_Hall_coefficient_1e-10_m3_C": 0.687}, {"percent_of_the_conductivity": 43.4, "part_of_the_mean_Hall_coefficient_1e-10_m3_C": 0.993}, {"percent_of_the_conductivity": 27.4, "part_of_the_mean_Hall_coefficient_1e-10_m3_C": -0.858}, {"percent_of_the_conductivity": 15.7, "part_of_the_mean_Hall_coefficient_1e-10_m3_C": -0.269}]}, "magnetoresistance": {"about": "The rise of the resistivity in a field, in % and to no finer than 0.001, for equal paths. It depends only on the field times the path. A mean is over fields and currents along x, y and z. These values have no lab check.", "transverse_mean": {"r²SCAN": {"100 T nm": 3.7, "1000 T nm": 64.0}, "PBEsol": {"100 T nm": 3.8, "1000 T nm": 65.0}, "LAK": {"100 T nm": 3.6, "1000 T nm": 64.0}, "HSE06": {"100 T nm": 3.5, "1000 T nm": 60.0}, "r²SCAN with spin–orbit coupling": {"100 T nm": 2.9, "1000 T nm": 58.0}}, "longitudinal_mean": {"r²SCAN": {"100 T nm": 1.8, "1000 T nm": 23.0}, "PBEsol": {"100 T nm": 1.8, "1000 T nm": 24.0}, "LAK": {"100 T nm": 1.8, "1000 T nm": 23.0}, "HSE06": {"100 T nm": 1.5, "1000 T nm": 20.0}, "r²SCAN with spin–orbit coupling": {"100 T nm": 1.2, "1000 T nm": 20.0}}, "in_r²SCAN_at_100_T_nm": {"field along x": {"current along x": 2.1, "current along y": 4.1, "current along z": 4.4}, "field along y": {"current along x": 4.1, "current along y": 2.2, "current along z": 4.5}, "field along z": {"current along x": 2.6, "current along y": 2.6, "current along z": 1.2}}}, "Fermi_surface": {"r²SCAN": {"rho_lambda_1e-16_ohm_m2": {"along a": 8.62, "along c": 5.45, "mean": 7.22}, "mean_speed_1e5_m_s": 4.38, "ballistic_conductance_1e15_S_m2": {"(0001)": 1.16, "(10-10)": 0.87, "(11-20)": 0.906, "(10-11)": 1.12}}, "PBEsol": {"rho_lambda_1e-16_ohm_m2": {"along a": 8.47, "along c": 5.54, "mean": 7.2}, "mean_speed_1e5_m_s": 4.08, "ballistic_conductance_1e15_S_m2": {"(0001)": 1.15, "(10-10)": 0.884, "(11-20)": 0.919, "(10-11)": 1.12}}, "LAK": {"rho_lambda_1e-16_ohm_m2": {"along a": 8.73, "along c": 5.45, "mean": 7.27}, "mean_speed_1e5_m_s": 4.52, "ballistic_conductance_1e15_S_m2": {"(0001)": 1.15, "(10-10)": 0.859, "(11-20)": 0.896, "(10-11)": 1.12}}, "HSE06": {"rho_lambda_1e-16_ohm_m2": {"along a": 9.13, "along c": 5.11, "mean": 7.23}, "mean_speed_1e5_m_s": 6.11, "ballistic_conductance_1e15_S_m2": {"(0001)": 1.18, "(10-10)": 0.823, "(11-20)": 0.863, "(10-11)": 1.14}}, "r²SCAN with spin–orbit coupling": {"rho_lambda_1e-16_ohm_m2": {"along a": 9.37, "along c": 6.1, "mean": 7.95}, "mean_speed_1e5_m_s": 4.02, "ballistic_conductance_1e15_S_m2": {"(0001)": 1.03, "(10-10)": 0.799, "(11-20)": 0.83, "(10-11)": 1.02}}}, "at_0_K": {"Hall_coefficient_1e-10_m3_C": {"r²SCAN": {"equal_mean_free_paths": {"field along a": 1.79, "field along c": 1.53, "mean": 1.71}, "equal_relaxation_times": {"field along a": 1.11, "field along c": 0.783, "mean": 1.0}}}, "largest_change_of_a_component_with_finer_meshes_and_sheets_in_r²SCAN": {"equal_mean_free_paths": {"1e-10_m3_C": 0.007, "percent_of_the_largest_component": 0.4}, "equal_relaxation_times": {"1e-10_m3_C": 0.003, "percent_of_the_largest_component": 0.3}}}, "copper_calculated_likewise": {"Hall_coefficient_at_295_K_1e-10_m3_C": {"with_the_phonons'_scattering": {"r²SCAN": -0.399, "PBEsol": -0.389, "RPBE": -0.477}, "equal_mean_free_paths": {"r²SCAN": -0.357, "PBEsol": -0.358, "LAK": -0.35, "HSE06": -0.375}, "equal_relaxation_times": {"r²SCAN": -0.452, "PBEsol": -0.453, "LAK": -0.444, "HSE06": -0.472}}, "transverse_magnetoresistance_at_100_T_nm_percent": {"r²SCAN": 0.027, "PBEsol": 0.027, "LAK": 0.027, "HSE06": 0.028}}, "structure_in_r²SCAN": {"conventional_cell": {"lengths_A": [5.1831, 5.1831, 4.2907], "angles_deg": [90.0, 90.0, 120.0]}, "primitive_vectors_A": [[5.1831, 0.0, 0.0], [-2.5916, 4.4887, 0.0], [0.0, 0.0, 4.2907]], "fractional_sites": [["Y", 0.0, 0.0, 0.0], ["Rh", 0.3333, 0.6667, 0.0], ["Rh", 0.6667, 0.3333, 0.0], ["Rh", 0.5, 0.0, 0.5], ["Rh", 0.0, 0.5, 0.5], ["Rh", 0.5, 0.5, 0.5]]}, "notes_on_the_results": {"doubts": ["In HSE06 the program warned of a possible lower state, with a gap or unpaired spins, though true metals can get that warning too. None was searched for.", "In r²SCAN its bands' parts of the mean Hall coefficient for equal paths nearly cancel, so unequal scattering could change even its sign.", "In PBEsol the Hall tensor's terms change sharply with energy, which our row of energies may not resolve, so at 295 K it may be 10% off or more."]}, "run_times": ["r²SCAN relaxation of the crystal, with a search for lower electronic states, in our DFT code (6 atoms): 39 s on 32 vCPUs (AMD EPYC).", "r²SCAN Fermi sheets at 295 K, with their orbits in a magnetic field, in our DFT code, in which at least one calculation stopped for want of memory: 35 s on 16 vCPUs (AMD EPYC).", "r²SCAN Fermi sheets at 295 K, with their orbits in a magnetic field, in our DFT code (6 atoms): 242 s on 16 vCPUs (AMD EPYC).", "r²SCAN Fermi sheets at 0 K, with their orbits in a magnetic field, in our DFT code, 2 runs (6 atoms): 54 to 80 s each on 16 vCPUs (AMD EPYC 9755, AMD EPYC 9R45).", "PBEsol Fermi sheets at 295 K, with their orbits in a magnetic field, in our DFT code, in which at least one calculation stopped for want of memory: 21 s on 16 vCPUs (AMD EPYC 9R45).", "PBEsol Fermi sheets at 295 K, with their orbits in a magnetic field, in our DFT code (6 atoms): 226 s on 16 vCPUs (Intel Xeon).", "LAK Fermi sheets at 295 K, with their orbits in a magnetic field, in our DFT code, in which at least one calculation stopped for want of memory: 63 s on 16 vCPUs (Intel Xeon).", "LAK Fermi sheets at 295 K, with their orbits in a magnetic field, in our DFT code (6 atoms): 161 s on 16 vCPUs (Intel Xeon).", "HSE06 Fermi sheets at 295 K, with their orbits in a magnetic field, in our DFT code, in which at least one calculation stopped for want of memory: 44 s on 16 vCPUs (AMD EPYC 9R45).", "HSE06 Fermi sheets at 295 K, with their orbits in a magnetic field, in our DFT code (6 atoms): 370 s on 16 vCPUs (Intel Xeon).", "r²SCAN with spin–orbit coupling Fermi sheets at 295 K, with their orbits in a magnetic field, in our DFT code, in which at least one calculation stopped for want of memory: 129 s on 16 vCPUs (AMD EPYC 9755).", "r²SCAN with spin–orbit coupling Fermi sheets at 295 K, with their orbits in a magnetic field, in our DFT code (6 atoms): 216 s on 16 vCPUs (Intel Xeon).", "r²SCAN Fermi sheets at 295 K, for the sum over their triangles, in our DFT code, in which at least one calculation stopped for want of memory: 35 s on 16 vCPUs (AMD EPYC).", "r²SCAN Fermi sheets at 295 K, for the sum over their triangles, in our DFT code (6 atoms): 253 s on 32 vCPUs (AMD EPYC).", "PBEsol Fermi sheets at 295 K, for the sum over their triangles, in our DFT code (6 atoms): 366 s on 16 vCPUs (AMD EPYC).", "LAK Fermi sheets at 295 K, for the sum over their triangles, in our DFT code, in which at least one calculation stopped for want of memory: 35 s on 16 vCPUs (AMD EPYC).", "LAK Fermi sheets at 295 K, for the sum over their triangles, in our DFT code (6 atoms): 312 s on 32 vCPUs (AMD EPYC).", "HSE06 Fermi sheets at 295 K, for the sum over their triangles, in our DFT code, in which at least one calculation stopped for want of memory: 87 s on 16 vCPUs (AMD EPYC 9755).", "HSE06 Fermi sheets at 295 K, for the sum over their triangles, in our DFT code (6 atoms): 578 s on 32 vCPUs (Intel Xeon).", "r²SCAN with spin–orbit coupling Fermi sheets at 295 K, for the sum over their triangles, in our DFT code, in which at least one calculation stopped for want of memory: 55 s on 16 vCPUs (Intel Xeon).", "r²SCAN with spin–orbit coupling Fermi sheets at 295 K, for the sum over their triangles, in our DFT code (6 atoms): 757 s on 32 vCPUs (Intel Xeon)."]}